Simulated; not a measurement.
{"formula": "HfPt2Zn", "space_group": "Fm-3m", "property": "optical response and colour of a metal", "method": {"name": "r²SCAN", "program": "dft", "known_error": "In our tests on 21 metals, its reflectance near 633 nm missed the measured one by 4 percentage points in the median, but by 19 to 28 in copper, TiN and AuAl₂, and in an earlier test by 38 in VN."}, "notes": ["The spectrum is that of independent particles, without local fields or spin–orbit coupling. The free electrons' damping isn't calculated, but taken as 0.1 eV. The transitions between bands are smeared by 0.1 eV, and their lifetimes, which would smooth peaks and dips, are left out.", "A reflectance is a flat surface's at normal incidence, and the colour is that of its mirror reflection in daylight. They and ε are means over polarisations. The film is free-standing and has that mean ε, and the sunlight is AM1.5G. The sphere is far smaller than the wavelength, and a value for a range is a mean over photon energy. The dip is the lowest clear local minimum from 390 to 750 nm, and its place is only rough.", "The lowest plasmon is taken as the first energy at which ε₁ rises through zero with an ε₂ under 2, or under 5 if that zero is sharp. The strongest peak of energy loss can lie far higher. Over 8 eV ε₁ often grazes zero, so the plasmon can be many eV wide, and another zero could have counted. Its energy hasn't been tested against measurement."], "values": {"unscreened_plasma_energy_of_free_electrons_eV": 6.58, "lowest_plasmon_eV": 13.66, "interband_onset_eV": null, "reflectance_percent": {"450 nm": 27, "550 nm": 39, "633 nm": 76, "650 nm": 79}, "permittivity_at_633_nm": {"ε1": -8.4, "ε2": 4.2}, "dip_in_reflectance": {"wavelength_nm": 470, "reflectance_percent": 26}, "interband_ε2": {"0.5 eV": 98, "0.75 eV": 70, "1 eV": 38, "1.25 eV": 13, "1.5 eV": 6.9, "2 eV": 3.5, "3 eV": 7.4, "5 eV": 8.6}, "plasmonic_quality_−ε1/ε2_at_633_nm": 2.0, "colour_CIELAB": {"L*": 74, "a*": 22, "b*": 25, "C*": 33}, "sunlight_absorbed_by_an_opaque_piece_percent": 31, "daylight_through_a_10_nm_film_percent": 61, "absorption_of_a_small_sphere_in_water_um2_per_um3": {"400 to 700 nm": 28, "700 to 1350 nm": 2.3}, "mean_interband_ε2_from_800_to_2500_nm": 42}, "structure": {"cell": {"a": 6.389}, "sites": [["Hf", "4a", 0, 0, 0], ["Pt", "8c", 0.25, 0.25, 0.25], ["Zn", "4b", 0.5, 0.5, 0.5]], "relaxed_in": "r²SCAN", "starting_structure": "a calculated one from the Materials Project"}, "ground_state": {"method": "r²SCAN", "program": "dft", "energy_above_hull_meV_per_atom": 67, "magnetic_order": "none"}, "notes_on_the_results": {"notes": ["The mean ε₁ first rises through zero at 2.40 eV, but with an ε₂ of 5.2 that is too damped to count as a plasmon. The lowest zero that is sharp, or has little loss, is the plasmon at 13.66 eV.", "Up to 8 eV, the mean ε₂ of the transitions between bands has local peaks of 99 at 0.5 eV, 13 at 4.2 eV and 11 at 5.7 eV. It is already over 1 at 0.3 eV, the lowest energy that is looked at, so no onset is given. A clear window, in which it stays under 1 just above the plasmon, is looked for only where the plasmon lies under 5 eV.", "Between 0.5 and 5 eV, a small sphere of it in water absorbs with its most prominent peak at 2.16 eV, where its cross-section for each volume is 60 μm² per μm³ and ε is −3.5 + 3.9i. The sphere's plasmon needs ε₁ near −3.5 and a small ε₂.", "The remaining notes are on the crystal's structure and ground state.", "The crystal lies 67 meV per atom above another structure of this formula, one from OQMD in space group Pmmn."]}, "run_times": {"this_property": ["r²SCAN single point with independent-particle optics (4 atoms, 1,024 k-points, 75 bands, k·p interpolation between the k-points): 26 s on 4 vCPUs (Intel Xeon)."]}}